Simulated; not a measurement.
{"formula": "LiBiHfS4", "space_group": "Imma", "property": "refractive index and optical absorption", "method": {"name": "r²SCAN by independent particles, moved to HSE06's gap, without excitons, local fields, phonons or spin–orbit coupling", "program": "dft", "known_error": "In our tests on 54 crystals with direct gaps over 1.2 eV, it missed the refractive index measured below the gap by 3% on average, while Abbe numbers were about a quarter too high, and absorption near the edge was often only half the measured."}, "notes": ["If p, d or f levels of Bi form a band edge, spin–orbit coupling mixes them, which can brighten a weak or forbidden transition, though not one that parity forbids, and can shrink the spread between polarisations.", "The onsets share the error of HSE06's gap. In our tests on 150 semiconductors to which it gave 1 to 4 eV, HSE06 missed the measured gap by 0.3 eV on average, and was up to about 1 eV too narrow in ionic ones.", "Coordinates of k are in the reciprocal axes of the conventional cell."], "caution": "Some of these results are doubtful; see the notes after them.", "structure": {"cell": {"a": 7.521, "b": 7.897, "c": 11.188}, "sites": [["Li", "4e", 0, 0.25, 0.6242], ["Bi", "4a", 0, 0, 0], ["Hf", "4c", 0.25, 0.25, 0.25], ["S", "8h", 0, 0.0261, 0.2492], ["S", "8i", 0.2416, 0.25, 0.4767]], "relaxed_in": "r²SCAN", "starting_structure": "a calculated one from the Alexandria database"}, "values": {"refractive_index_at_long_wavelengths": 2.73, "electronic_permittivity": 7.46, "refractive_index_at_589_nm": 3.04, "refractive_index_at_589_nm_by_polarisation": {"along a": 3.1, "along b": 2.95, "along c": 3.07}, "birefringence_at_long_wavelengths": 0.077, "birefringence_at_589_nm": 0.148, "abbe_number": null, "onset_of_direct_absorption_at_1_per_μm_eV": 2.69, "onset_above_band_gap_eV": 0.86, "onset_of_direct_absorption_at_10_per_μm_eV": 2.8, "direct_absorption_at_589_nm_per_μm": 0.031, "efficiency_of_an_ideal_solar_cell_0.5_μm_thick_by_direct_absorption_percent": 6.7}, "ground_state": {"method": "r²SCAN", "program": "dft", "energy_above_hull_meV_per_atom": 5, "magnetic_order": "none"}, "notes_on_the_results": {"notes": ["Every transition is moved up by 0.45 eV, which makes the least direct gap 1.85 eV, as in HSE06. The band gap in HSE06 is 1.83 eV, and without phonons nothing is absorbed between the two.", "The transition across r²SCAN's least direct gap, at the zone-boundary point k = (0, 0, 1), is weak: its Kane energy 2|p|²/m is 0.03 eV, as a mean over polarisations (0.00 along a, 0.08 along b and 0.00 along c). The first transition at that point whose mean Kane energy is 1 eV or more lies 0.85 eV higher.", "Direct absorption that is under 1 per μm, but can still matter in a thick piece, begins at the least direct gap of 1.85 eV.", "Some polarisation reaches 1 per μm at 2.68 eV, and at 2.86 eV all of them do, a spread of 0.18 eV. By axis, it is first reached at 2.68 eV along a, 2.77 eV along b and 2.86 eV along c.", "Up to 9 eV, the mean ε₂, smoothed by 0.1 eV, has peaks of 9.7 at 3.4 eV and 12 at 4.9 eV.", "Light of 589 nm lies above the direct gap, so the index there is the real part of a complex one, which we haven't tested and which can change fast with the wavelength. The mean index rises by 0.3736 from 656 to 486 nm, for an Abbe number of 5.5, which doesn't count, since the crystal absorbs at or near those wavelengths.", "Sunlight (AM1.5G) offers 18.8 mA/cm² above the band gap of 1.83 eV, of which a film 500 nm thick on a mirror, with no reflection at its front, absorbs 4.8. With only the radiative loss of a perfect absorber with that gap, a film's efficiency would be 6.7%.", "The remaining notes are on the crystal's structure and ground state.", "Spin–orbit coupling narrows the gap in r²SCAN little, if at all. In our tests on such compounds of Pb, Bi or Po, that gap was typically 20 to 30% narrower than HSE06's, which may itself be too wide."]}, "run_times": {"this_property": ["HSE06 single point with band energies (14 atoms, 48 k-points, bands at 3 k-points): 40 s on 16 vCPUs (Intel Xeon).", "r²SCAN single point with independent-particle optics (14 atoms, 48 k-points, 12-point k-mesh for the optics, 140 bands, k·p interpolation between the k-points): 83 s on 4 vCPUs (Intel Xeon).", "r²SCAN single point with independent-particle optics (14 atoms, 48 k-points, 1 k-point for the optics, 31 empty bands): 22 s on 4 vCPUs (Intel Xeon).", "Together these used 18 vCPU-minutes."]}}